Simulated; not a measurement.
{"formula": "Cs2EuV4O12", "space_group": "P4/mmm", "property": "electric field gradients and quadrupole couplings", "method": {"name": "r²SCAN", "program": "dft", "known_error": "In our tests on 74 crystals, none a known magnet or with a U, 83 quadrupole couplings lay typically 10% from the measured ones, but small ones can be far off, and in four salts with nearly degenerate d orbitals Fe's Mössbauer splittings were mostly 1.6 to 3 times too large."}, "notes": ["The gradients are for atoms at rest. Vzz is the tensor's principal value of largest size. A coupling is the size of eQVzz/h, for the isotope's tabulated quadrupole moment Q (Stone, IAEA, INDC(NDS)-0833, 2021). A site's number counts its element's sites in the structure's order.", "Spin–orbit coupling is left out, which can move the gradients at and beside Eu. In our tests it moved some heavy elements' by next to nothing, and Bi's in Bi₂Se₃ by over half.", "The gradients are those of the magnetic state, whose order, uneven filling of the orbitals or slight distortion can give a site a gradient or an asymmetry that the structure's symmetry forbids. Where it makes a site's atoms differ, the largest is given. An NQR line leaves out the hyperfine field of that order, which would split it.", "The remaining notes are on the crystal's structure and ground state.", "r²SCAN can make the volume of a compound of divalent Eu 5% too small.", "r²SCAN can choose the wrong magnetic order in a metal."], "caution": "Some of these results are doubtful; see the notes after them.", "values": {"sites": {"Cs": {"Vzz_1e21_V_per_m2": -5.1, "asymmetry": 0.68, "isotope": "133Cs", "quadrupole_coupling_size_MHz": 0.423, "highest_NQR_line_MHz": 0.086}, "Eu": {"Vzz_1e21_V_per_m2": null}, "V": {"Vzz_1e21_V_per_m2": -3.78, "asymmetry": 0.95, "Vzz_axis": "along c", "isotope": "51V", "quadrupole_coupling_size_MHz": 4.75, "highest_NQR_line_MHz": 0.919}, "O1": {"Vzz_1e21_V_per_m2": 4.3, "asymmetry": 0.8, "isotope": "17O", "quadrupole_coupling_size_MHz": 2.66, "highest_NQR_line_MHz": 0.728}, "O2": {"Vzz_1e21_V_per_m2": -2.84, "asymmetry": 0.2, "isotope": "17O", "quadrupole_coupling_size_MHz": 1.76, "highest_NQR_line_MHz": 0.523}}}, "structure": {"cell": {"a": 7.825, "c": 5.572}, "sites": [["Cs", "2e", 0, 0.5, 0.5], ["Eu", "1b", 0, 0, 0.5], ["V", "4j", 0.2737, 0.2737, 0], ["O", "4n", 0.237, 0.5, 0], ["O", "8r", 0.1893, 0.1893, 0.244]], "relaxed_in": "r²SCAN", "starting_structure": "a guess, made by putting other elements into another crystal's structure, and relaxing or resizing it with learned potentials"}, "ground_state": {"method": "r²SCAN", "program": "dft", "energy_above_hull_meV_per_atom": 14, "magnetic_order": "ferromagnetic"}, "notes_on_the_results": {"notes": ["In 10²¹ V/m², Vzz comes out as −1.68 (asymmetry 0.00) at Eu. That isn't given as a value, since the f shell isn't half full, and this calculation can't be relied on for which of its orbitals are filled.", "By Löwdin's projections, V's d orbitals hold 3.28 electrons, and dxy + dx²−y² − (dxz + dyz)/2 − dz² is −0.17, with z along the axis of Vzz. These counts move charge from anions to cations, so they compare only between sites with like neighbours, and to about 0.03 electron. A positive imbalance makes Vzz more positive, but uneven p orbitals, which aren't counted, often outweigh it.", "At Cs, O1 and O2, a coarser mesh of k-points may change the gradient by up to a quarter, or by 0.04 × 10²¹ V/m² where it is small.", "Where the asymmetry is near 1, Vzz's sign and axis say little.", "The remaining notes are on the crystal's structure and ground state.", "r²SCAN puts europium's filled 4f states too high, which often closes a gap, and then makes its magnetic order unreliable. In that functional the crystal's electrons nearly fill whole bands, so the real one may well be a semiconductor."]}, "run_times": {"this_property": ["r²SCAN single point with electric field gradients, 2 runs (19 atoms, spin-polarised): 78 s (250 k-points) and 3.2 min (512 k-points) on 16 vCPUs (Intel Xeon).", "r²SCAN single point (19 atoms, 320 k-points, spin-polarised): 2.1 min on 16 vCPUs (Intel Xeon).", "Together these used 1.8 vCPU-hours."]}}